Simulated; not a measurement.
{"formula": "CoNi2Pt4Cu", "space_group": "P4mm", "property": "magnetic moments under pressure", "method": {"name": "r²SCAN, from cells of slightly less and more volume with the shape and atoms relaxed, at 0 K", "program": "dft", "known_error": "In our tests of r²SCAN on three strongly magnetic metals, the net moment's fall with pressure was within 12% of the measured one in two of them, but three times too small in YFe₂, and in 29 crystals whose d ln m/d ln V was 1 or more, another meta-GGA found no magnetic order in half, and typically differed by a factor of two in the rest."}, "notes": ["The values leave out spin–orbit coupling.", "The remaining notes are on the crystal's structure and ground state.", "r²SCAN puts the magnetic metals Cr, Fe and Co too low in energy beside many of their compounds, so one that has been made can seem unstable, most of all where that element is among its competing phases.", "r²SCAN can give a metal moments that are too large, or that the real one lacks, and can choose the wrong order."], "values": {"log_moment_slope_with_log_volume": 0.61, "hydrostatic_bulk_modulus_GPa": 224}, "structure": {"cell": {"a": 2.711, "c": 14.436}, "sites": [["Co", "1a", 0, 0, 0], ["Ni", "1a", 0, 0, 0.2518], ["Ni", "1a", 0, 0, 0.4989], ["Pt", "1b", 0.5, 0.5, 0.1264], ["Pt", "1b", 0.5, 0.5, 0.3758], ["Pt", "1b", 0.5, 0.5, 0.6211], ["Pt", "1b", 0.5, 0.5, 0.8761], ["Cu", "1a", 0, 0, 0.748]], "relaxed_in": "r²SCAN", "starting_structure": "a calculated one, made by putting other elements into a structure from the Materials Project or the Crystallography Open Database and relaxing it with the learned potential PET-OMat"}, "ground_state": {"method": "r²SCAN", "program": "dft", "energy_above_hull_meV_per_atom": 6, "magnetic_order": "ferromagnetic"}, "notes_on_the_results": {"notes": ["With 2% less and more volume (steps of 0.02 in ln V), and the shape and atoms relaxed, in the same magnetic order, the pressure changes by +4.73 and −4.25 GPa, which is a bulk modulus of 224 GPa. Each 1% of volume changes a by 0.28% and c by 0.44%.", "The integral of the spin density's size, which is 0.75 μB per atom, changes by −1.21% when squeezed and by +1.22% when stretched, so d ln m/d ln V is 0.61. The net moment changes by −0.058 and +0.061 μB per formula unit."]}, "run_times": {"this_property": ["r²SCAN relaxation in a fixed cell, 7 runs (8 atoms, 900 k-points, spin-polarised): from 29 s (1 step) to 50 s (2 steps) on 16 vCPUs (AMD EPYC), summing to 4.5 min."]}}